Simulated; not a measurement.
{"formula": "TiTaMnCo", "space_group": "P4mm", "property": "optical response and colour of a metal", "method": {"name": "r²SCAN", "program": "dft", "known_error": "In our tests on 21 metals, its reflectance near 633 nm missed the measured one by 4 percentage points in the median, but by 19 to 28 in copper, TiN and AuAl₂, and in an earlier test by 38 in VN."}, "notes": ["The spectrum is that of independent particles, without local fields or spin–orbit coupling. The free electrons' damping isn't calculated, but taken as 0.1 eV. The transitions between bands are smeared by 0.1 eV, and their lifetimes, which would smooth peaks and dips, are left out.", "A reflectance is a flat surface's at normal incidence, and the colour is that of its mirror reflection in daylight. They and ε are means over polarisations. The film is free-standing and has that mean ε, and the sunlight is AM1.5G. The sphere is far smaller than the wavelength, and a value for a range is a mean over photon energy.", "These are the figures of the magnetic order that is given, and can change much with that order. The plasma energy and colour can be far off if the moments are false.", "The lowest plasmon is taken as the first energy at which ε₁ rises through zero with an ε₂ under 2, or under 5 if that zero is sharp. The strongest peak of energy loss can lie far higher. Over 8 eV ε₁ often grazes zero, so the plasmon can be many eV wide, and another zero could have counted. Its energy hasn't been tested against measurement.", "The remaining notes are on the crystal's structure and ground state.", "r²SCAN puts the magnetic metals Cr, Fe and Co too low in energy beside many of their compounds, so one that has been made can seem unstable, most of all where that element is among its competing phases.", "r²SCAN can give a metal moments that are too large, or that the real one lacks, and can choose the wrong order."], "values": {"unscreened_plasma_energy_of_free_electrons_eV": 4.14, "least_unscreened_plasma_energy_over_polarisations_eV": 4.02, "polarisation_of_plasmon_and_onset": "none, as they are those of the mean ε", "lowest_plasmon_eV": 17.06, "interband_onset_eV": null, "reflectance_percent": {"450 nm": 58, "550 nm": 54, "633 nm": 54, "650 nm": 54}, "permittivity_at_633_nm": {"ε1": 17, "ε2": 28}, "interband_ε2": {"0.5 eV": 28, "0.75 eV": 15, "1 eV": 18, "1.25 eV": 18, "1.5 eV": 20, "2 eV": 27, "3 eV": 29, "5 eV": 15}, "colour_CIELAB": {"L*": 79, "a*": 1, "b*": -3, "C*": 3}, "sunlight_absorbed_by_an_opaque_piece_percent": 46, "daylight_through_a_10_nm_film_percent": 14, "width_of_hyperbolic_range_eV": 0.0, "absorption_of_a_small_sphere_in_water_um2_per_um3": {"400 to 700 nm": 7.3, "700 to 1350 nm": 3.8}, "mean_interband_ε2_from_800_to_2500_nm": 18}, "structure": {"cell": {"a": 3.027, "c": 5.986}, "sites": [["Ti", "1a", 0, 0, 0], ["Ta", "1a", 0, 0, 0.4903], ["Mn", "1b", 0.5, 0.5, 0.2445], ["Co", "1b", 0.5, 0.5, 0.7495]], "relaxed_in": "r²SCAN", "starting_structure": "a calculated one from the Alexandria database"}, "ground_state": {"method": "r²SCAN", "program": "dft", "energy_above_hull_meV_per_atom": 45, "magnetic_order": "ferromagnetic"}, "notes_on_the_results": {"notes": ["The free electrons' plasma energy is 4.14 eV (4.0 across c and 4.4 along c). The mean ε₁ first rises through zero at 0.82 eV, but with an ε₂ of 19 that is too damped to count as a plasmon. The lowest zero that is sharp, or has little loss, is the plasmon at 17.06 eV.", "Up to 8 eV, the mean ε₂ of the transitions between bands has a local peak of 32 at 2.6 eV. It is already over 1 at 0.3 eV, the lowest energy that is looked at, so no onset is given. A clear window, in which it stays under 1 just above the plasmon, is looked for only where the plasmon lies under 5 eV.", "Between 0.5 and 5 eV, a small sphere of it in water absorbs with its most prominent peak at 1.04 eV, where its cross-section for each volume is 4.2 μm² per μm³ and ε is 4.1 + 16i for the polarisation that absorbs most. By 5 eV that cross-section has risen further, to 34. The sphere's plasmon needs ε₁ near −3.5 and a small ε₂.", "From 0.78 eV to 0.94 eV, ε₁ is negative for one polarisation and positive for another, and that is the widest of several such stretches. But to count as hyperbolic it has to be larger in size than ε₂ in both, and no such range is 0.05 eV wide. Within that stretch it comes nearest at 0.85 eV, where ε is 6.2 + 19i across c and −5.4 + 18i along c."]}, "run_times": {"this_property": ["r²SCAN single point with independent-particle optics (4 atoms, 3,872 k-points, 968-point k-mesh for the optics, 68 bands, k·p interpolation between the k-points, spin-polarised): 98 s on 4 vCPUs (AMD EPYC)."]}}